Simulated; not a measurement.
{"material": "amorphous SiO₂/largely crystalline HfO₂ with an oxide layer of 75% Ag and 25% Mg", "family": "dipole layers between amorphous silica and largely crystalline hafnia", "design": {"dopant": "Mg", "codopant": "Ag", "share": 75}, "added_cations_1e14_per_cm2": {"Ag": 5.44, "Mg": 1.81}, "method": "Learned potentials made this structure. NEP89 quenched the two films, and PET-MAD relaxed them, and then, with every mass set to 25 u, melted the middle of the stack at 5000 K, held it at 3200 K for 4.5 ps, cooled it to 1400 K in 9 ps and then to 100 K, and relaxed it. r²SCAN at 500 eV (PAW, Γ point, dipole correction) then relaxed it for up to 12 steps, towards 0.12 eV/Å. Atoms tagged 0 stayed where the potentials put them, and those tagged 2 moved as one body. The undoped stacks' and crystalline oxides' values were calculated beforehand in the DFT code, with the same PAW files. A threshold shift is the vacuum step of a blank, which is the same stack with a layer of HfO₂, less this stack's.", "check_against_measurements": "This method missed its check: for six elements, differences between mean shifts were 0.32 V off, where 0.25 was allowed and predicting no change gives 0.44. That supports a large change's direction, and not its size. The other quantities are unchecked. No measured shift was compared for Ag.", "limits": "There is no silicon channel, gate metal or fixed charge, and the layer was put at the interface by hand. The potentials have no explicit long-range electrostatics. PET-MAD's energies favour large dipoles more than r²SCAN's do, so it probably exaggerates differences between layers. The slab's free faces can set its gap. The melt's height is fixed by an assumed volume for each oxide, which the added thickness mostly repeats.", "note": "This is one small glass. Its step scatters from glass to glass by 0.6 to 1.2 V, depending on the layer, so only the mean of many is a prediction. A state's shares are as the DFT code divides it among the atoms, and another division would give other shares.", "zero_of_the_shifts": "The blank only adds HfO₂ to HfO₂, which should shift nothing, yet its vacuum step lies 0.26 ± 0.05 V from that of the stack with no layer, for an unknown cause. So the zero of these shifts is unsure by about that much, and those from the blank were mostly more negative than the measured ones.", "threshold_shift_of_all_cells_V": {"mean": -0.831, "standard_error": 0.078, "cells": 123, "mean_from_the_stack_with_no_layer": -0.569}, "r2SCAN": {"vacuum_step_hafnia_less_silica_eV": -1.749, "slab_gap_eV": 1.457, "highest_filled_state_shares": {"Si": 0.04, "O": 0.88, "Hf": 0.0, "Ag": 0.07, "Mg": 0.01}, "lowest_empty_state_shares": {"Si": 0.02, "O": 0.32, "Hf": 0.01, "Ag": 0.64, "Mg": 0.0}, "threshold_shift_V": -0.273, "largest_force_left_eV_per_angstrom": 0.406, "dopants": {"Ag": {"effective_coordination_number": 2.68, "oxygen_bond_angstrom": 2.289, "share_of_its_oxygens_on_Si": 0.93, "share_of_its_oxygens_on_Hf": 0.5}, "Mg": {"effective_coordination_number": 3.59, "oxygen_bond_angstrom": 1.968, "share_of_its_oxygens_on_Si": 0.71, "share_of_its_oxygens_on_Hf": 0.43}}, "Si_O_Si_bridges": 39, "oxygens_on_one_Si": 18, "O_O_bonds": 0}, "structure_from_the_learned_potentials": {"cell_angstrom": [10.5, 10.5, 28.0], "elements": "Si O Si O Si O Si Si O O O Si O Si O O O Si O O O O Si O Si O O O O Si O O O O O O Si Si Si Si Si O O O O O Si O O O O O O O O O Si O O O Si Si O O O Si O Si O O Si Si O O Hf Hf O O Hf O Hf O O O O Hf Hf O Hf O Hf O O Hf O O O O O Hf O Hf O O O O Hf O O O O Hf O O Hf O O Hf Hf O O Hf O Hf Hf O Hf O O O Hf O O O Hf O O O O O O Hf Hf O O Ag O O Ag Mg Ag Ag O Ag Ag Mg O", "tags": "0101000011111101111111011001100100101110100001111000001000010100110100101212211221211221122211122111212111112212111122111222121212212212221212221111111111111", "positions_angstrom": [[3.743, 9.258, 7.163], [4.623, 3.368, 11.027], [0.996, 9.025, 6.322], [10.368, 3.806, 14.849], [5.669, 6.847, 7.329], [3.729, 0.395, 7.377], [1.188, 6.043, 6.002], [9.689, 3.949, 5.771], [9.58, 9.175, 12.186], [2.371, 8.235, 15.145], [7.479, 3.746, 12.198], [8.754, 1.46, 9.235], [1.97, 6.803, 9.735], [1.957, 5.24, 10.163], [6.398, 7.084, 8.754], [7.353, 6.038, 13.715], [4.002, 3.539, 13.6], [6.961, 5.339, 12.342], [0.45, 4.715, 9.779], [9.017, 0.28, 10.265], [5.284, 5.457, 12.296], [9.829, 4.772, 12.083], [3.985, 4.706, 6.124], [6.919, 9.924, 11.573], [10.208, 2.277, 14.27], [5.349, 4.508, 5.198], [6.988, 3.467, 7.032], [8.873, 2.812, 10.174], [1.073, 1.427, 14.493], [10.188, 5.199, 8.436], [9.614, 4.097, 7.398], [6.107, 0.365, 15.453], [8.946, 6.193, 8.721], [3.477, 3.138, 6.362], [2.606, 4.991, 11.688], [4.702, 2.614, 8.444], [4.06, 4.365, 12.235], [0.673, 8.673, 12.135], [3.738, 2.884, 9.727], [4.295, 1.884, 7.059], [9.091, 3.436, 11.732], [2.595, 9.152, 6.014], [4.532, 5.652, 7.374], [8.241, 4.316, 5.065], [0.747, 9.041, 7.932], [2.862, 4.185, 9.3], [2.526, 6.712, 15.629], [8.308, 8.316, 10.022], [0.822, 7.189, 12.611], [8.18, 1.117, 6.027], [0.695, 7.567, 5.655], [9.844, 1.242, 8.037], [0.072, 10.287, 5.833], [0.232, 5.026, 5.185], [1.217, 9.047, 10.569], [2.716, 5.594, 5.598], [6.854, 4.629, 5.88], [5.634, 1.477, 6.247], [7.288, 1.22, 8.438], [3.014, 1.514, 10.166], [9.772, 1.103, 6.385], [8.447, 9.522, 11.077], [5.046, 8.304, 6.826], [3.22, 8.6, 8.556], [7.417, 6.04, 10.95], [7.766, 6.864, 9.622], [6.85, 6.189, 6.39], [1.705, 8.345, 9.189], [0.929, 5.877, 7.613], [10.278, 2.436, 5.587], [6.421, 9.589, 16.429], [7.044, 1.832, 6.942], [6.391, 3.195, 15.382], [2.929, 3.086, 20.922], [7.521, 1.858, 16.193], [1.681, 6.578, 22.508], [5.784, 4.832, 22.932], [9.32, 0.982, 19.256], [3.555, 10.113, 18.53], [0.534, 4.828, 22.935], [1.681, 3.08, 22.508], [7.003, 1.635, 18.305], [8.179, 3.079, 20.922], [3.81, 3.186, 16.918], [3.131, 10.402, 16.63], [9.592, 8.328, 21.404], [6.931, 3.08, 22.509], [1.273, 3.837, 17.947], [2.883, 2.948, 18.638], [0.536, 8.328, 22.928], [4.343, 8.332, 21.404], [5.458, 10.082, 21.119], [3.946, 4.993, 19.247], [5.359, 6.36, 18.371], [7.951, 10.013, 16.971], [0.536, 1.33, 22.931], [8.178, 6.583, 20.922], [9.388, 8.629, 19.236], [9.367, 4.775, 19.335], [1.664, 10.135, 15.347], [2.977, 4.833, 22.88], [8.736, 6.684, 18.695], [0.207, 6.576, 21.119], [3.619, 5.887, 14.762], [1.787, 8.845, 18.835], [0.411, 6.449, 18.21], [7.508, 10.176, 18.894], [6.778, 5.025, 18.928], [0.209, 3.08, 21.118], [2.927, 10.079, 20.92], [8.77, 6.054, 16.8], [9.594, 4.828, 21.405], [6.962, 7.697, 18.567], [8.796, 3.277, 17.126], [4.66, 4.159, 15.488], [5.616, 9.838, 17.851], [8.228, 1.334, 22.88], [1.68, 10.078, 22.505], [0.321, 10.255, 18.566], [4.243, 1.357, 19.316], [1.1, 5.911, 15.503], [9.594, 1.331, 21.404], [5.785, 1.33, 22.934], [6.929, 6.581, 22.507], [7.873, 3.418, 18.894], [2.978, 8.33, 22.879], [2.184, 6.899, 18.91], [2.977, 1.332, 22.873], [4.188, 8.08, 19.252], [8.225, 4.831, 22.877], [4.343, 4.831, 21.405], [1.811, 1.079, 18.694], [8.228, 8.331, 22.88], [8.177, 10.082, 20.923], [10.437, 4.738, 16.797], [5.457, 3.081, 21.12], [2.928, 6.581, 20.922], [5.786, 8.333, 22.931], [5.656, 5.658, 16.542], [0.205, 10.079, 21.118], [6.402, 8.209, 15.645], [4.345, 1.33, 21.403], [6.931, 10.08, 22.509], [5.457, 6.582, 21.117], [8.938, 1.506, 14.919], [5.161, 7.382, 13.916], [9.816, 2.258, 12.636], [1.547, 9.719, 13.088], [3.758, 9.629, 13.04], [0.384, 5.532, 13.503], [4.659, 0.003, 10.51], [6.23, 1.854, 11.871], [0.245, 10.016, 16.646], [1.771, 1.283, 11.995], [6.437, 10.209, 13.529], [7.27, 6.399, 15.616], [3.131, 6.675, 17.189]]}, "structure_after_r2SCAN": {"cell_angstrom": [10.5, 10.5, 28.0], "elements": "Si O Si O Si O Si Si O O O Si O Si O O O Si O O O O Si O Si O O O O Si O O O O O O Si Si Si Si Si O O O O O Si O O O O O O O O O Si O O O Si Si O O O Si O Si O O Si Si O O Hf Hf O O Hf O Hf O O O O Hf Hf O Hf O Hf O O Hf O O O O O Hf O Hf O O O O Hf O O O O Hf O O Hf O O Hf Hf O O Hf O Hf Hf O Hf O O O Hf O O O Hf O O O O O O Hf Hf O O Ag O O Ag Mg Ag Ag O Ag Ag Mg O", "tags": "0101000011111101111111011001100100101110100001111000001000010100110100101212211221211221122211122111212111112212111122111222121212212212221212221111111111111", "positions_angstrom": [[3.743, 9.258, 7.163], [4.763, 3.783, 10.822], [0.996, 9.025, 6.322], [9.875, 3.818, 14.698], [5.669, 6.847, 7.329], [3.729, 0.395, 7.377], [1.188, 6.043, 6.002], [9.689, 3.949, 5.771], [9.424, 9.21, 12.106], [1.932, 8.183, 14.921], [7.283, 3.838, 12.052], [8.73, 1.519, 9.196], [1.93, 6.838, 9.661], [1.949, 5.283, 10.062], [6.398, 7.084, 8.754], [7.621, 6.097, 13.602], [3.832, 3.537, 13.286], [6.98, 5.462, 12.288], [0.444, 4.721, 9.778], [8.943, 0.422, 10.314], [5.296, 5.599, 12.526], [9.528, 4.908, 11.843], [3.985, 4.706, 6.124], [6.792, 9.74, 11.311], [9.808, 2.322, 14.063], [5.349, 4.508, 5.198], [6.988, 3.467, 7.032], [8.759, 2.942, 9.99], [0.696, 1.503, 14.294], [10.188, 5.199, 8.436], [9.614, 4.097, 7.398], [5.555, 0.431, 15.031], [8.946, 6.193, 8.721], [3.477, 3.138, 6.362], [2.676, 5.212, 11.54], [4.702, 2.614, 8.444], [4.082, 4.576, 12.074], [0.518, 8.723, 12.019], [3.825, 3.02, 9.733], [4.295, 1.884, 7.059], [8.866, 3.529, 11.536], [2.595, 9.152, 6.014], [4.532, 5.652, 7.374], [8.241, 4.316, 5.065], [0.747, 9.041, 7.932], [2.781, 4.149, 9.217], [1.896, 6.642, 15.35], [8.405, 8.416, 9.796], [0.576, 7.245, 12.535], [8.18, 1.117, 6.027], [0.695, 7.567, 5.655], [9.844, 1.242, 8.037], [0.072, 10.287, 5.833], [0.232, 5.026, 5.185], [1.137, 9.068, 10.506], [2.716, 5.594, 5.598], [6.854, 4.629, 5.88], [5.634, 1.477, 6.247], [7.288, 1.22, 8.438], [3.279, 1.665, 10.447], [9.772, 1.103, 6.385], [8.373, 9.561, 10.932], [5.046, 8.304, 6.826], [3.22, 8.6, 8.556], [7.299, 6.27, 10.943], [7.788, 6.943, 9.57], [6.85, 6.189, 6.39], [1.699, 8.374, 9.159], [0.929, 5.877, 7.613], [10.278, 2.436, 5.587], [5.817, 9.654, 16.024], [7.044, 1.832, 6.942], [5.936, 3.222, 15.156], [2.305, 3.109, 20.549], [7.068, 1.827, 15.92], [1.056, 6.601, 22.136], [5.16, 4.856, 22.56], [8.74, 0.957, 18.874], [2.984, 10.133, 18.177], [-0.09, 4.852, 22.562], [1.057, 3.103, 22.136], [6.436, 1.644, 17.977], [7.555, 3.103, 20.55], [3.278, 3.22, 16.619], [2.662, 10.444, 16.272], [8.968, 8.351, 21.032], [6.307, 3.104, 22.136], [0.738, 3.949, 17.694], [2.306, 2.963, 18.31], [-0.088, 8.352, 22.556], [3.719, 8.355, 21.031], [4.834, 10.105, 20.746], [3.393, 5.023, 18.906], [4.745, 6.431, 18.036], [7.355, 10.078, 16.562], [-0.088, 1.354, 22.559], [7.554, 6.606, 20.549], [8.76, 8.68, 18.853], [8.755, 4.776, 18.953], [1.206, 10.107, 15.042], [2.353, 4.857, 22.508], [8.118, 6.71, 18.368], [-0.418, 6.6, 20.746], [2.933, 5.727, 14.504], [1.208, 8.851, 18.454], [-0.24, 6.513, 17.933], [6.936, 10.092, 18.532], [6.191, 5.124, 18.569], [-0.415, 3.104, 20.745], [2.303, 10.103, 20.548], [8.149, 6.064, 16.518], [8.969, 4.852, 21.033], [6.37, 7.816, 18.219], [8.241, 3.261, 16.846], [4.171, 4.206, 15.25], [5.026, 9.87, 17.444], [7.604, 1.357, 22.507], [1.056, 10.102, 22.133], [-0.249, 10.267, 18.183], [3.659, 1.372, 18.956], [0.4, 6.032, 15.294], [8.97, 1.354, 21.032], [5.161, 1.354, 22.561], [6.305, 6.604, 22.135], [7.211, 3.453, 18.55], [2.354, 8.354, 22.506], [1.552, 6.894, 18.573], [2.353, 1.355, 22.501], [3.6, 8.109, 18.884], [7.601, 4.855, 22.504], [3.719, 4.855, 21.032], [1.233, 1.104, 18.292], [7.604, 8.354, 22.508], [7.553, 10.105, 20.55], [9.813, 4.749, 16.574], [4.833, 3.104, 20.747], [2.304, 6.604, 20.549], [5.162, 8.356, 22.558], [5.111, 5.775, 16.173], [-0.42, 10.103, 20.746], [5.852, 8.286, 15.203], [3.721, 1.354, 21.03], [6.307, 10.104, 22.137], [4.833, 6.606, 20.744], [8.505, 1.532, 14.627], [4.16, 7.618, 13.806], [9.572, 2.357, 12.429], [1.379, 9.816, 12.927], [3.529, 10.151, 12.774], [-0.459, 5.842, 13.399], [5.118, 0.447, 10.634], [5.814, 2.262, 12.802], [-0.295, 10.011, 16.264], [1.817, 1.786, 12.197], [6.243, 10.163, 13.219], [6.763, 6.52, 15.273], [2.534, 6.593, 16.898]]}, "run_times": ["melt and quench of 2 cells with the learned potential PET-MAD, 64 runs (157 atoms): 2,581 to 6,597 s each on 4 vCPUs (AMD EPYC, Intel Xeon).", "r²SCAN relaxation, 125 runs (157 atoms): 120 to 1,118 s each on 16 vCPUs (AMD EPYC, Intel Xeon).", "HSE06 single point, 4 runs (157 atoms): 373 to 488 s each on 16 vCPUs (AMD EPYC)."]}